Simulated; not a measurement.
{"material": "amorphous As₁₃Te₆₃Se₂₄", "nominal_atomic_percent": {"As": 13.0, "Se": 24.0, "Te": 63.0}, "how_its_cells_were_made": "A learned potential (a NEP) cooled 6 melts of about 100 atoms (starting temperature 1200 K) at 0.7 K/ps, under 0.3 GPa, and another, PET-MAD, annealed them. VASP, in r²SCAN+rVV10 without spin, then relaxed each glass's atoms and volume at 0 K. The melts were cooled under a load, which was chosen to bring six trial glasses near their measured densities. So fast a quench leaves more disorder than a real glass has, and the composition may really crystallise or unmix.", "cell": "Number 5 of 6. One cell's values scatter about the glass's.", "atoms_in_the_cell": {"As": 14, "Se": 24, "Te": 64}, "structure": {"method": "A learned potential's quench, last relaxed in r²SCAN+rVV10 by our DFT code.", "cubic_cell_side_angstrom": 15.099, "positions_angstrom": {"As": [[2.27, 6.58, 13.87], [7.01, 9.97, 7.78], [4.92, 7.27, 3.7], [2.36, 14.77, 9.5], [2.05, 10.4, 5.1], [1.42, 7.11, 3.87], [14.59, 4.37, 15.06], [7.58, 9.91, 11.05], [13.97, 7.81, 14.23], [4.81, 13.17, 7.64], [10.0, 14.97, 10.33], [1.64, 11.55, 8.58], [8.9, 1.9, 9.24], [12.69, 11.9, 8.5]], "Se": [[2.99, 14.86, 12.96], [10.81, 5.92, 0.72], [7.13, 3.19, 12.29], [3.83, 10.94, 7.66], [7.25, 11.81, 9.37], [7.46, 0.33, 7.81], [8.91, 4.07, 6.35], [14.49, 6.46, 1.12], [1.07, 8.7, 13.86], [4.45, 13.7, 10.02], [9.63, 11.31, 13.68], [3.18, 6.79, 2.12], [6.44, 8.37, 9.56], [5.75, 10.69, 12.43], [13.93, 12.81, 10.28], [0.8, 9.4, 3.29], [11.89, 13.91, 7.39], [2.88, 7.8, 5.63], [4.95, 10.65, 4.28], [0.23, 10.53, 6.9], [2.53, 11.43, 12.09], [2.79, 14.49, 7.14], [13.93, 7.18, 5.81], [13.02, 9.84, 15.05]], "Te": [[8.01, 7.59, 5.63], [13.24, 1.49, 12.93], [0.19, 3.22, 3.09], [6.0, 1.08, 4.1], [0.55, 3.69, 8.2], [11.17, 8.76, 3.05], [12.29, 9.37, 10.99], [12.94, 0.17, 1.28], [7.64, 3.0, 14.84], [10.47, 11.15, 9.87], [1.73, 1.63, 4.79], [9.86, 0.83, 2.55], [13.42, 11.31, 12.71], [7.9, 12.71, 4.82], [4.08, 0.89, 1.83], [4.2, 6.1, 7.84], [0.67, 0.33, 1.09], [12.97, 3.39, 10.8], [12.67, 0.68, 9.07], [12.02, 3.93, 14.66], [8.53, 3.28, 2.91], [13.5, 4.75, 6.41], [10.23, 3.8, 11.42], [1.42, 9.81, 10.54], [11.94, 5.82, 8.78], [5.61, 8.62, 13.97], [7.99, 7.45, 12.8], [14.8, 1.3, 6.96], [10.53, 0.52, 12.84], [8.87, 0.14, 5.31], [3.43, 3.52, 1.64], [8.24, 5.64, 8.23], [1.59, 12.8, 3.73], [5.61, 4.96, 4.83], [2.09, 6.23, 9.71], [12.13, 10.41, 4.97], [10.42, 5.27, 3.18], [7.03, 14.04, 0.62], [5.95, 4.3, 9.22], [5.56, 4.78, 0.18], [0.87, 13.3, 12.92], [14.32, 13.65, 4.92], [5.67, 2.1, 6.87], [10.01, 8.87, 14.27], [3.12, 3.98, 5.96], [8.39, 9.16, 3.32], [12.47, 12.65, 3.2], [5.17, 13.31, 4.32], [10.78, 2.44, 7.47], [12.72, 2.14, 3.24], [9.49, 9.2, 7.41], [10.78, 6.58, 11.47], [5.98, 1.06, 11.33], [5.12, 10.31, 1.66], [7.88, 14.26, 11.9], [13.52, 8.17, 8.23], [0.89, 12.7, 0.74], [1.98, 2.14, 12.61], [6.94, 6.82, 1.81], [8.88, 12.11, 0.95], [2.86, 2.38, 9.95], [0.47, 5.14, 12.55], [3.92, 7.06, 11.88], [4.53, 12.64, 0.47]]}}, "density": {"method": "The volume that VASP's r²SCAN+rVV10 gave after the learned potential's quench.", "known_error": "It was about 4% under the measured density in 32 chalcogenide glasses and films.", "g_per_cm3": 5.36}, "thermal_conductivity": {"method": "Calculated by the harmonic theory of Allen and Feldman, in r²SCAN+rVV10 without spin, by our plane-wave PAW DFT code. That relaxed the cell's atoms again at its volume, to 0.003 eV/Å, and found its force constants by perturbation theory, at 300 eV and Γ. They were interpolated to 4×4×4 wavevectors, with the long-ranged forces of the Born charges. A mode's diffusivity sums its couplings to the others by the heat flux, and we gave that sum's delta function a Gaussian's standard deviation of 0.28 meV, which is four spacings of the lower half of the modes. The modes have Bose–Einstein statistics, and the structure is frozen at every temperature. Anharmonicity, the long free paths of sound waves, any electrons' heat and a film's interfaces are left out.", "known_error": "It usually reads low, and it failed its check on changes. For about 35 chalcogenide glasses and films at room temperature, it gave a median of about 0.75 of the measured value, and 0.6 to 1.15 for eight in ten. Most bulk selenides read about 0.7, as did Ge₂Sb₂Te₅, the best-measured film, while one laboratory's films and two Te-rich glasses mostly read high. It followed the changes among bulk Ge–Ga–Se glasses, but among like tellurides it did worse than assuming none. Other temperatures are unchecked, and many such glasses soften or crystallise below 600 K.", "at_300_k_w_per_m_k": 0.143, "along_x_y_and_z_at_300_k_w_per_m_k": [0.142, 0.152, 0.134], "by_temperature_w_per_m_k": {"100 K": 0.135, "150 K": 0.14, "200 K": 0.141, "250 K": 0.142, "300 K": 0.143, "400 K": 0.143, "500 K": 0.144, "600 K": 0.144}}, "dielectric_response": {"method": "Perturbation theory in r²SCAN+rVV10 by our DFT code, on one shifted k-point, with the ions' part from the harmonic modes at Γ. One soft mode can dominate that part in a cell.", "known_error": "These weren't checked against measurements, and defect levels in a quenched cell's gap can inflate them. In 99 chalcogenide cells the electronic constant was a median 6% above that of a method in VASP, and the static one 9%. In this cell, the program warned that the k-points may be too few for this response.", "electronic_dielectric_constant": 17.6, "static_dielectric_constant": 39.6, "mean_born_charges_e": {"As": 2.17, "Se": -1.84, "Te": 0.22}}, "run_times": ["r²SCAN+rVV10 relaxation, perturbation theory with a field and Allen–Feldman sums in our DFT code (102 atoms): 3,736 s on 16 vCPUs (AMD EPYC)."]}